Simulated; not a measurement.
{"formula": "PbSiTe3", "space_group": "C2/m", "property": "electric field gradients and quadrupole couplings", "method": {"name": "r²SCAN+rVV10", "program": "dft", "known_error": "In our tests on 74 crystals, 83 quadrupole couplings of various elements lay typically 10% from the measured ones, and within 25% four times in five, though small ones can be far off."}, "notes": ["The gradients are for atoms at rest. Vzz is the tensor's principal value of largest size. A site's number counts its element's sites in the structure's order.", "Spin–orbit coupling is left out, which can move the gradients at and beside Pb and Te. In our tests it moved some heavy elements' by next to nothing, and Bi's in Bi₂Se₃ by over half.", "We haven't compared a gradient at Pb with measurement, so the known error doesn't cover it.", "The remaining notes are on the crystal's structure and ground state.", "Without spin–orbit coupling, the gap in r²SCAN+rVV10 of a compound of Pb, Bi or Po can be far wider than the real one, as it is in PbTe and Bi₂Te₃.", "With spin–orbit coupling a gap in r²SCAN+rVV10 is usually too narrow, so it needn't be nearer the real one than the gap without."], "caution": "Some of these results are doubtful; see the notes after them.", "structure": {"cell": {"a": 12.188, "b": 9.933, "c": 5.663, "beta": 92.2}, "sites": [["Pb", "4i", 0.1992, 0, 0.8896], ["Si", "4g", 0, 0.3277, 0], ["Te", "4i", 0.3942, 0, 0.248], ["Te", "8j", 0.1302, 0.2069, 0.2659]], "relaxed_in": "r²SCAN+rVV10", "starting_structure": "a calculated one from the Alexandria database"}, "values": {"sites": {"Pb": {"Vzz_1e21_V_per_m2": -15.2, "asymmetry": 0.91, "Vzz_axis": "at 57° to its shortest bond (to Te)"}, "Si": {"Vzz_1e21_V_per_m2": -2.66, "asymmetry": 0.65}, "Te1": {"Vzz_1e21_V_per_m2": -26.5, "asymmetry": 0.64}, "Te2": {"Vzz_1e21_V_per_m2": 40.0, "asymmetry": 0.75}}}, "ground_state": {"method": "r²SCAN+rVV10", "program": "dft", "energy_above_hull_meV_per_atom": 56, "magnetic_order": "none"}, "notes_on_the_results": {"notes": ["By Löwdin's projections, Pb's p orbital along the axis of Vzz holds 0.65 electrons, and the two across it 0.57 each on average. These counts move charge from anions to cations, so they compare only between sites with like neighbours, and to about 0.03 electron. In our tests an imbalance of under 0.2 electron followed the gradient poorly.", "Where the asymmetry is near 1, Vzz's sign and axis say little."]}, "run_times": {"this_property": ["r²SCAN+rVV10 single point with electric field gradients (10 atoms, 120 k-points): 9 s on 16 vCPUs (Intel Xeon).", "r²SCAN+rVV10 single point (10 atoms, 120 k-points): 19 s on 16 vCPUs (Intel Xeon).", "Together these used 7.5 vCPU-minutes."]}}